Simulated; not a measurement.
{"formula": "Mg4Ir2GaSi", "space_group": "P-6m2", "property": "Mössbauer parameters", "of": {"nucleus": "193Ir"}, "method": {"name": "r²SCAN", "program": "dft", "known_error": "These runs use's own PAW data, which differ from the ground state's."}, "notes": ["Spin–orbit coupling is left out, which can move the gradients at and beside Ir. In our tests it moved some heavy elements' by next to nothing, and Bi's in Bi₂Se₃ by over half."], "structure": {"cell": {"a": 4.228, "c": 8.808}, "sites": [["Mg", "2g", 0, 0, 0.3326], ["Mg", "2h", "1/3", "2/3", 0.167], ["Ir", "1a", 0, 0, 0], ["Ir", "1d", "1/3", "2/3", 0.5], ["Ga", "1e", "2/3", "1/3", 0], ["Si", "1f", "2/3", "1/3", 0.5]], "relaxed_in": "r²SCAN", "starting_structure": "a calculated one from the Open Quantum Materials Database"}, "values": {"sites": {"Ir1": {"isomer_shift_mm_per_s": 0.64, "quadrupole_splitting_mm_per_s": -3.22, "Vzz_1e21_V_per_m2": -20.9, "asymmetry": 0, "Vzz_axis": "along c"}, "Ir2": {"isomer_shift_mm_per_s": 0.63, "quadrupole_splitting_mm_per_s": null}}, "mean_isomer_shift_mm_per_s": 0.64}, "ground_state": {"method": "r²SCAN", "program": "dft", "energy_above_hull_meV_per_atom": 17, "magnetic_order": "none"}, "notes_on_the_results": {"notes": ["The parameters are for atoms at rest. Velocities are for the γ ray of 73 keV. The splitting has the sign of eQVzz, for the ground level's tabulated quadrupole moment Q of +751 mb (Stone, IAEA, INDC(NDS)-0833, 2021). A site's number counts its element's sites in the structure's order.", "At Ir2 the quadrupole splitting comes out as 0.31 mm/s in size. That isn't given as a value, since a coarser mesh of k-points changes it by 0.38 mm/s.", "By Löwdin's projections in the DFT code, Ir1's d orbitals hold 8.49 electrons, and dxy + dx²−y² − (dxz + dyz)/2 − dz² is −0.18, with z along the axis of Vzz. These counts move charge from anions to cations, so they compare only between sites with like neighbours, and to about 0.03 electron. A positive imbalance makes Vzz more positive, but uneven p orbitals, which aren't counted, often outweigh it.", "The isomer shift is against Ir metal, from the density at the nucleus by a straight line that is fitted to the measured shifts of 7 sites. So few sites make the known error itself unsure, and five of them are complex ions, which we calculated in salts of our own choice."]}, "run_times": {"this_property": ["r²SCAN single point with electric field gradients (8 atoms, 3,610 k-points): 2.0 min on 4 vCPUs (Intel Xeon).", "r²SCAN single point with electric field gradients on a coarser k-mesh as a check (8 atoms, 1,800 k-points): 46 s on 4 vCPUs (Intel Xeon).", "r²SCAN single point (8 atoms, 864 k-points): 22 s on 4 vCPUs (AMD EPYC).", "Together these used 13 vCPU-minutes."]}}